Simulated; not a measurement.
{"formula": "Ta3W", "space_group": "Immm", "property": "pair of antisites", "of": {"defect": "Ta and W on each other's sites", "charge": 0}, "method": {"name": "r²SCAN supercell, relaxed in a fixed cell", "program": "dft", "known_error": "It wasn't checked against measurement; in our tests larger cells changed it by up to 0.52 eV, and may change it by more where the two atoms aren't neighbours or leave their sites."}, "notes": ["Two nearby atoms of unlike elements, from among Ta and W, were exchanged in a supercell of 48 atoms that repeats every 9.8 Å, and all atoms were relaxed in the fixed cell.", "An element's sites are numbered in the order in which the structure lists them.", "The values leave out spin–orbit coupling."], "structure": {"cell": {"a": 3.258, "b": 4.622, "c": 9.263}, "sites": [["Ta", "2a", 0, 0, 0], ["Ta", "4j", 0.5, 0, 0.2593], ["W", "2c", 0.5, 0.5, 0]], "relaxed_in": "r²SCAN", "starting_structure": "a calculated one from the Alexandria database"}, "values": {"energy_to_exchange_two_nearby_atoms_eV": 0.11}, "ground_state": {"method": "r²SCAN", "program": "dft", "energy_above_hull_meV_per_atom": 0, "magnetic_order": "none"}, "notes_on_the_results": {"notes": ["The cheapest pair is Ta2–W (2.76 Å), whose exchange takes 0.11 eV.", "The mean distance to the atoms that were nearest to each site goes from 2.83 to 2.80 Å with W on Ta2's site (7 Ta and 1 W) and from 2.79 to 2.83 Å with Ta on W's site (7 Ta and 1 W).", "A learned potential (PET-OMat) gave DFT its first guesses, and found no other low minimum by pushing the atoms around this pair, leaving aside any in which it goes back. Also relaxed: Ta1–W (2.83 Å), 0.24 eV higher. That comparison is only on the relaxation's coarser k-points."]}, "run_times": {"this_property": ["The learned potential PET-OMat, relaxations of a supercell with an antisite pair (48 atoms, 2 defect positions): 14 s on 16 vCPUs (AMD EPYC).", "r²SCAN relaxation in a fixed cell, 3 runs (48 atoms, 3×3×3 k-mesh): from 5 s (4 steps) to 5 s (6 steps) on one H100 GPU, summing to 15 s.", "r²SCAN single point (48 atoms, 3×3×3 k-mesh, spin-polarised): 6 s on one H100 GPU.", "r²SCAN single point, 5 runs: from 16 s (4 atoms, 2,160 k-points) to 11 min (48 atoms, 180 k-points) on 16 vCPUs, summing to 16 min.", "r²SCAN single point (4 atoms, 324 k-points): 15 s on 4 vCPUs (Intel Xeon Platinum 8259CL).", "Together these used 4.5 vCPU-hours and 20 s of an H100.", "Its runs, timed or not, include those on the perfect crystal."]}}